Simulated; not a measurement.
{"formula": "Ni2ZrAl", "space_group": "Fm-3m", "property": "relaxed structure and ground state", "method": {"name": "r²SCAN-L", "program": "VASP 6.6.1", "in_general": "The crystal is relaxed with density functional theory in VASP, a plane-wave PAW code, using r²SCAN-L, a meta-GGA functional that takes the density's Laplacian in place of the orbitals' kinetic energy, with spin. DFT starts from a learned potential's guess (PET-MAD or PET-OMat) where that lies near the starting structure, and from the starting structure too where the guess goes far. A few collinear magnetic orders are tried wherever a moment survives, and the relaxation keeps the starting symmetry unless such an order lowers it. All this is at 0 K, for perfectly ordered crystals, without zero-point energy, spin–orbit coupling, a Hubbard U or long-range dispersion forces. VASP gives the energies, forces and stresses, and our own optimiser moves the atoms and the cell, with the stress corrected for the finite cutoff. With moments it converges badly in VASP at these settings. In our tests on 16 small magnets a tenth of its runs failed, and only four crystals had a result after four or more hours on 16 CPUs. Four elements that it doesn't take here converged in it to energies that seem too low by over 0.1 eV per atom, and a compound could do the same.", "caveats": ["In our tests this functional took one or more elements, which it isn't run on, to energies that seem too low by over 0.1 eV per atom. A compound could do the same."]}, "caution": "Some of these results are doubtful; see the notes after them.", "structure": {"cell": {"a": 6.103}, "sites": [["Ni", "8c", 0.25, 0.25, 0.25], ["Zr", "4a", 0, 0, 0], ["Al", "4b", 0.5, 0.5, 0.5]], "relaxed_in": "r²SCAN-L", "starting_structure": "a calculated one from the Materials Project", "before_relaxation": {"space_group": "Fm-3m", "cell": {"a": 6.08}, "sites": [["Ni", "8c", 0.25, 0.25, 0.25], ["Zr", "4a", 0, 0, 0], ["Al", "4b", 0.5, 0.5, 0.5]]}}, "values": {"volume_Å3_per_atom": 14.21, "density_g_per_cm3": 6.88, "formation_energy_eV_per_atom": -0.592, "band_gap_eV": 0.0, "magnetic_order": "none"}, "notes_on_the_results": {"notes": ["Relaxed Ni₂ZrAl: space group Fm-3m, 4 atoms in the primitive cell, 14.21 Å³ per atom, 6.88 g/cm³", "Neighbours: Ni has 4 Zr at 2.64 Å, 4 Al at 2.64 Å and 6 Ni at 3.05 Å. Zr has 8 Ni at 2.64 Å and 6 Al at 3.05 Å. Al has 8 Ni at 2.64 Å and 6 Zr at 3.05 Å.", "Formation energy: −0.592 eV per atom, from ferromagnetic fcc Ni (space group Fm-3m), hcp Zr (space group P6_3/mmc) and fcc Al (space group Fm-3m).", "Magnetism: no moments. No lower state came from starting with parallel or opposed spins. But a rougher run with a net moment of 1 μB held in the primitive cell lay 24 meV per atom lower, so a state with moments probably lies lower. The largest moment on an atom in the run that had moments, 0.38 μB, counts as the crystal's, although the results here are for the state without any.", "Band gap (r²SCAN-L): none, so it is a metal. The density of states at the Fermi level, averaged over about 0.1 eV, is 0.83 per eV per atom."], "on_the_method": {"caveats": ["Magnetism: no moments. No lower state came from starting with parallel or opposed spins. But a rougher run with a net moment of 1 μB held in the primitive cell lay 24 meV per atom lower, so a state with moments probably lies lower."]}}, "run_times": {"this_calculation": ["VASP, r²SCAN-L single point, 16 runs (light settings): from 61 s (4 atoms, 432 k-points) to 8.2 min (4 atoms, 432 k-points, spin-polarised) on 4 vCPUs, summing to 72 min.", "The learned potential PET-OMat, finite-difference Hessian to precondition DFT's relaxation, 2 runs (4 atoms): 9 to 11 s each on 4 vCPUs.", "VASP, r²SCAN-L relaxation (4 atoms, 7×7×7 k-mesh, 3 steps): 4.2 min on 4 vCPUs (AMD EPYC).", "VASP, r²SCAN-L relaxation (4 atoms, 2,000 k-points, 3 steps): 3.4 min on 16 vCPUs (AMD EPYC).", "VASP, r²SCAN-L single point with band energies (4 atoms, 9×9×9 k-mesh, bands at 72 k-points): 2.2 min on 4 vCPUs (AMD EPYC).", "Together these used 6.1 vCPU-hours."]}}